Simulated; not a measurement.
{"title": "Selective deposition: a molecule's loss from a full layer of tBuCOOH [pivalic acid] on bare Mo(110), by H₂ [hydrogen]", "notation": "A star marks what is bound to the surface. Where an atom or a bond is called the face's, it may be the layer's.", "scope": "Only a few sorts of loss were searched, and “the by-product” is whatever leaves the layer. The co-reactant has to react within the layer. Any that splits elsewhere on the metal and diffuses in is left out. No other isomer of what leaves was searched.", "series": [{"series": "Selective deposition: a molecule's loss from a layer of tBuCOOH [pivalic acid] on each surface, by H₂ [hydrogen]", "what_changes": "the surface"}, {"series": "Selective deposition: a molecule's loss from a layer of each inhibitor on bare Mo(110), by H₂ [hydrogen]", "what_changes": "the inhibitor"}, {"series": "Selective deposition: a molecule's loss from a layer of tBuCOOH [pivalic acid] on bare Mo(110), by each co-reactant", "what_changes": "the co-reactant"}], "method": {"slab": "The slab was cut from the bulk crystal, with 4 atomic layers. The lowest 2 are held at the bulk's places. Its pattern was then repeated in a wider cell. It carries a layer of C₅H₉O and O from tBuCOOH, held by C–Mo and O–Mo bonds (tBuCOOH → C₅H₉O* + O* + ½ H₂), with 4 in the cell, or 2.6 per nm². Learned potentials proposed that packing, and it's full by our own criterion. For each sort of loss up to three molecules were tried, from the half that the potential finds better held (or the nearest pairs, for a disulfide), and the easiest is given. A weaker one may go sooner, and the last ones later. For this record DFT relaxed all but the 44 held atoms of the slab's 152 (Mo₈₈C₂₀H₃₆O₈), in a periodic cell of 12.96 by 13.34 Å at 117° (1.54 nm²) that is 27.5 Å high.", "dft": "Plane-wave PAW DFT, with a cutoff of 540 eV (around which the plane waves fade out), a 2×2 mesh of k-points shifted from Γ by 0.5 and 0.5 of a step, Gaussian smearing of 0.2 eV and a dipole correction. Each gas is one molecule in a box, at the same cutoff. Structures were converged on r²SCAN+rVV10's own forces, to 0.03 eV/Å unless a doubt says otherwise, by our optimiser, in which a learned potential only chooses the next point. Each energy is then a single point with a search for lower electronic states, magnetic ones included. The values in optB88-vdW, rev-vdW-DF2 and RPBE are such single points on r²SCAN+rVV10's structures, and not those methods' own minima or saddles. RPBE has no dispersion term, so can put a state that dispersion binds, as it does a large adsorbed molecule, far too high.", "search_for_poses": "The bound state is the lowest unreacted one that the searches for reactions met, so only places near the reacting sites were tried.", "search_for_reactions": "The sorts of reaction were chosen by rule, from the molecule's groups and the face's sites. Each was searched with the potential PET-MAD (PET-MAD-S 1.6, learned from r²SCAN without spin), with D3(BJ) added, from many docked starts at a few sites of each kind, by climbing from half-made bonds and by driving them. DFT followed the likeliest paths of the likeliest sorts, going by their tops and by how firmly their products are held. A product is its own path's unless its outcome says otherwise, and a lower one may lie at another site. A saddle has a negative curvature in DFT, and was followed down on both sides. No barrier was searched for between the gas, the bound state and a path's own start. A lower path, or another reaction altogether, may exist.", "warnings": "The optimiser's points go through the program's interface for dynamics, which can warn of a trajectory's energy whenever the search jumps to an unrelated structure. A real change of electronic state at a given structure shows against its single point, and is then listed as a doubt.", "states": "All of these are r²SCAN+rVV10's, unless a key names another method. An atom's number is its place in the cell, and a bonded neighbour is any atom within about 1.3 times the sum of the covalent radii, which at a saddle can be a mere contact. Energies count from the surface before the step, with any arriving gas far away. An imaginary wavenumber is from DFT's curvature along a direction that the optimiser's model gave, so its size is a lower limit. Where a molecule has no bound empty level, its LUMO is a state of its box. The dipole is the whole cell's, and is positive where its positive end is on top. Lists of vibrations hold the other atoms still, and so can give a smaller imaginary one. Positions are those of the molecule and the atoms that hold it, with the vacuum along +z."}, "known_errors": ["This method's transition states missed our check against measurements: r²SCAN+rVV10 put 18 of 19, mostly of small molecules on silicon and metals, lower against the gas than experiments do, and was off by 0.38 eV on average (76% of their mean size, or 3.7 decades in a rate at 250 °C), and rev-vdW-DF2 by 0.30 eV (59%). A second check judged r²SCAN+rVV10's mean errors by pass marks that we fixed beforehand. Its measurements are mostly of small molecules, and its desorptions mostly of weakly bound ones, near 200 K. The 55 free-energy barriers to desorption from metals were 22% off, mostly too high, which passes, but is no better than guessing one value for all (rev-vdW-DF2 was 30% off, mostly too low, and misses). Without Au and Ag r²SCAN+rVV10's error is 32%, which would miss. The 31 on bare oxides and graphite were 18% off, which passes (rev-vdW-DF2 was 29% off, and misses). The 20 prefactors of desorption were 1.5 decades off, mostly too high, which only just passes, but is no better than guessing one value for all. The 16 free-energy barriers to a first reaction on metals were 26% off, mostly too low, which misses (rev-vdW-DF2 was 26% off, mostly too low, and misses). The 14 free-energy barriers to a layer's decomposition on metals were 51% off, mostly too high, which misses, and is no better than guessing one value for all (rev-vdW-DF2 was 50% off, and misses). The worst was four times too high, in a perfect layer that left its fragments no free site, and 3 more layers gave no value. The 10 chances that a precursor reacts at a collision were 4.2 decades off, too high in 8, which misses, and is no better than guessing one value for all (rev-vdW-DF2 was 4.0 decades off, too high in 8, and misses). About half of those references are our estimates from the dose that saturates a face, whereas the calculation is for its best site. The 12 chances that H₂ or CH₄ reacts at a collision with a metal were 1.6 decades off, too high in 12, which passes (rev-vdW-DF2 was 1.0 decades off, too high in 10, and passes). The 43 full layers' densities were 27% off, which misses. On metals the outcome was right for 42 of 43 molecules that react on heating, and 18 of 27 that leave whole, which misses. Another 5 of its slowest cases hadn't ended. No rate was checked for a precursor of Mo, Ru or Hf, on a native oxide, or for any precursor on a layer.", "Outside the rates, energies are electronic ones, extrapolated to no smearing, with no zero-point, thermal or entropy terms and no spin–orbit coupling. They hold for this slab and coverage, and the slab's size wasn't varied for this case.", "The layer is one small, perfect patch, and its neighbours' rearranging adds noise to every energy. A molecule beside a gap, a step or an earlier loss may go much sooner. One that has made further bonds to the face or to its neighbours, which this layer leaves out, may go much later.", "These are calculated steps on ideal slabs, and no forecast of whether or where a film grows, even where the methods agree. A rule that we built on such steps called 22 of 50 published cases of selective deposition rightly (44%), where always saying “no selectivity” gets 25."], "doubts": ["Some of these results are doubtful; see the notes after them."], "binding": {"value": {"quantity": "adsorption energy, which is negative where it binds. With its sign turned it's the barrier to desorption, if none lies in the way of adsorption"}, "held_by": "no bond or hydrogen bond, going by distances", "shortest_distances_Å": {"its H to the face's H": 2.48}, "states": {"the surface alone": {"bonded_neighbours_Å": {"H115": "C107 1.09", "H127": "C121 1.09"}, "bader_charges_e": {"H115": 0.0, "H127": 0.01}, "work_function_eV": 3.79, "dipole_e_Å": 0.89}, "the free molecule": {"bonded_neighbours_Å": {"H153": "H154 0.74", "H154": "H153 0.74"}, "bader_charges_e": {"H153": 0.0, "H154": 0.0}, "homo_lumo_gap_eV": {"r²SCAN+rVV10": 10.91}}, "the bound molecule": {"bonded_neighbours_Å": {"H115": "C107 1.09", "H127": "C121 1.09", "H153": "H154 0.74", "H154": "H153 0.74"}, "bader_charges_e": {"H115": 0.0, "H127": 0.01, "H153": -0.02, "H154": 0.02, "sum over the atoms from the gas": 0.0}, "work_function_eV": 3.79, "dipole_e_Å": 0.89}}, "vibrations": {"method": "r²SCAN+rVV10, harmonic, with imaginary wavenumbers written as negative", "moving_atoms": "H2", "zero_point_energy_less_the_reactants_eV": 0.06, "wavenumbers_per_cm": [4392, 249, 239, 201, 184, 77]}, "positions_Å": "C107 11.98 7.89 16.12; H115 12.91 7.72 15.57; C121 17.30 8.69 16.38; H127 16.63 7.84 16.27; H153 14.73 6.30 17.40; H154 14.71 6.32 16.66"}, "reactions": [{"sort": "the group's replacement by the co-reactant", "equation": "C₅H₉O* + H₂ → C₅H₁₀O + H*", "reacting_bonds": {"where_the_path's_search_began": "at a Mo atom bonded to one C, ten Mo and one O, for the first molecule that was tried", "bonds_to_form": ["H154–C109"], "bonds_to_break": ["H153–H154"], "pairs_that_the_search_drew_together": ["H153–Mo78"], "bonds_free_to_break_or_stay": ["C109–Mo77", "C109–Mo78", "C109–Mo82", "O110–Mo78", "O110–Mo82", "O110–Mo83"]}, "outcome": "One saddle was found on the path. The product has a lower form, which a learned potential found and DFT relaxed, and the way to it wasn't calculated. DFT relaxed another start at this site to a minimum with the by-product still adsorbed, and that gives the products on the surface. This path wasn't joined to it.", "doubts": ["Some of these results are doubtful; see the notes after them."], "values": [{"quantity": "energy of the highest saddle, from the reactants apart", "eV": {"r²SCAN+rVV10": -0.4, "optB88-vdW": -0.16, "rev-vdW-DF2": -0.25, "RPBE": 0.05}, "agreement": "The slab's 3 methods with dispersion agree on the sign, and span 0.24 eV, or 60% of r²SCAN+rVV10's value. RPBE, without dispersion, has the opposite sign to r²SCAN+rVV10."}, {"quantity": "largest rise to a saddle on the path itself", "definition": "The energy of the saddle less that of the path's start.", "eV": {"r²SCAN+rVV10": 0.54, "optB88-vdW": 0.54, "rev-vdW-DF2": 0.52, "RPBE": 0.41}, "agreement": "The slab's 3 methods with dispersion span 0.02 eV, or 4% of r²SCAN+rVV10's value."}, {"quantity": "reaction energy with all the products on the surface, from the reactants apart", "eV": {"r²SCAN+rVV10": -0.81, "optB88-vdW": -0.68, "rev-vdW-DF2": -0.71, "RPBE": -0.48}, "agreement": "The slab's 3 methods with dispersion agree on the sign, and span 0.13 eV, or 16% of r²SCAN+rVV10's value. RPBE, without dispersion, has the same sign as r²SCAN+rVV10."}, {"quantity": "reaction energy with the by-product in the gas, from the reactants apart", "eV": {"r²SCAN+rVV10": 1.87, "optB88-vdW": 1.82, "rev-vdW-DF2": 1.7, "RPBE": 0.12}, "agreement": "The slab's 3 methods with dispersion agree on the sign, and span 0.17 eV, or 9% of r²SCAN+rVV10's value. RPBE, without dispersion, has the same sign as r²SCAN+rVV10."}, {"quantity": "the same, with the product in its settled form", "eV": {"r²SCAN+rVV10": 1.71, "optB88-vdW": 1.67, "rev-vdW-DF2": 1.55, "RPBE": -0.05}, "agreement": "The slab's 3 methods with dispersion agree on the sign, and span 0.16 eV, or 9% of r²SCAN+rVV10's value. RPBE, without dispersion, has the opposite sign to r²SCAN+rVV10."}, {"quantity": "desorption energy of the by-product, which includes the surface's relaxation afterwards, with no barrier searched for"}], "states": [{"state": "the path's start", "is": "a minimum", "energy_eV": -0.94, "lengths_Å": {"H154–C109": 2.32, "H153–H154": 2.11, "H153–Mo78": 1.95, "C109–Mo77": 2.58, "C109–Mo78": 2.14, "C109–Mo82": 2.33, "O110–Mo78": 2.84, "O110–Mo82": 2.13, "O110–Mo83": 2.12}, "bonded_neighbours_Å": {"Mo77": "C109 2.58, 10 Mo at 2.61 to 3.17", "Mo78": "H154 1.80, H153 1.95, C109 2.14, 10 Mo at 2.61 to 3.21", "Mo82": "O110 2.13, C109 2.33, 10 Mo at 2.65 to 3.21", "Mo83": "O110 2.12, 10 Mo at 2.62 to 3.23", "C109": "O110 1.40, C106 1.54, Mo78 2.14, Mo82 2.33, Mo77 2.58", "O110": "C109 1.40, Mo83 2.12, Mo82 2.13", "H153": "Mo79 1.86, Mo78 1.95", "H154": "Mo78 1.80, Mo73 1.87"}, "bader_charges_e": {"Mo77": 0.22, "Mo78": 0.57, "Mo82": 0.3, "Mo83": 0.24, "C109": -0.05, "O110": -1.15, "H153": -0.42, "H154": -0.36, "sum over the atoms from the gas": -0.78}, "work_function_eV": 3.86, "dipole_e_Å": 0.83, "other_bonds_since_the_reactants": "Mo73–H154, Mo78–H154 and Mo79–H153 formed"}, {"state": "the saddle", "is": "a saddle", "energy_eV": -0.4, "lengths_Å": {"H154–C109": 1.47, "H153–H154": 2.25, "H153–Mo78": 1.95, "C109–Mo77": 2.29, "C109–Mo78": 2.25, "C109–Mo82": 2.49, "O110–Mo78": 2.32, "O110–Mo82": 2.19, "O110–Mo83": 2.22}, "angles_deg": {"H153–H154–C109": 119, "Mo77–C109–H154": 86, "Mo78–C109–H154": 52, "Mo82–C109–H154": 134}, "imaginary_wavenumber_per_cm": 773, "bonded_neighbours_Å": {"Mo77": "C109 2.29, 10 Mo at 2.62 to 3.20", "Mo78": "H154 1.77, H153 1.95, C109 2.25, O110 2.32, 10 Mo at 2.65 to 3.18", "Mo82": "O110 2.19, C109 2.49, 10 Mo at 2.65 to 3.20", "Mo83": "O110 2.22, 10 Mo at 2.62 to 3.23", "C109": "O110 1.42, C106 1.54, Mo78 2.25, Mo77 2.29, Mo82 2.49", "O110": "C109 1.42, Mo82 2.19, Mo83 2.22, Mo78 2.32", "H153": "Mo79 1.89, Mo78 1.95, Mo74 2.17", "H154": "Mo78 1.77"}, "bader_charges_e": {"Mo77": 0.24, "Mo78": 0.44, "Mo82": 0.23, "Mo83": 0.16, "C109": 0.0, "O110": -1.16, "H153": -0.43, "H154": -0.15}, "work_function_eV": 3.77, "dipole_e_Å": 0.91, "other_bonds_since_the_reactants": "Mo74–H153 and Mo79–H153 formed"}, {"state": "the path's end", "is": "a minimum", "energy_eV": -0.58, "lengths_Å": {"H154–C109": 1.16, "H153–H154": 2.14, "H153–Mo78": 2.04, "C109–Mo77": 2.55, "C109–Mo78": 2.38, "C109–Mo82": 2.46, "O110–Mo78": 2.93, "O110–Mo82": 2.09, "O110–Mo83": 2.2}, "bonded_neighbours_Å": {"Mo77": "C109 2.55, 10 Mo at 2.63 to 3.16", "Mo78": "H154 1.92, H153 2.04, C109 2.38, 10 Mo at 2.64 to 3.19", "Mo82": "O110 2.09, C109 2.46, 10 Mo at 2.63 to 3.20", "Mo83": "O110 2.20, 10 Mo at 2.62 to 3.26", "C109": "H154 1.16, O110 1.43, C106 1.55, Mo78 2.38, Mo82 2.46, Mo77 2.55", "O110": "C109 1.43, Mo82 2.09, Mo83 2.20", "H153": "Mo79 1.88, Mo78 2.04, Mo74 2.04", "H154": "C109 1.16, Mo78 1.92"}, "bader_charges_e": {"Mo77": 0.19, "Mo78": 0.24, "Mo82": 0.31, "Mo83": 0.22, "C109": 0.07, "O110": -1.13, "H153": -0.44, "H154": -0.06}, "work_function_eV": 3.79, "dipole_e_Å": 0.89, "other_bonds_since_the_reactants": "Mo74–H153, Mo78–H154 and Mo79–H153 formed"}, {"state": "the surface after the step", "is": "a minimum", "lengths_Å": {"H153–Mo78": 2.0}, "bonded_neighbours_Å": {"Mo77": "10 Mo at 2.62 to 3.13", "Mo78": "H153 2.00, 10 Mo at 2.65 to 3.14", "Mo82": "10 Mo at 2.64 to 3.20", "Mo83": "10 Mo at 2.61 to 3.20", "H153": "Mo79 1.89, Mo78 2.00, Mo74 2.17"}, "bader_charges_e": {"Mo77": -0.03, "Mo78": 0.06, "Mo82": -0.1, "Mo83": -0.04, "H153": -0.45}, "work_function_eV": 3.98, "dipole_e_Å": 0.73, "other_bonds_since_the_reactants": "Mo74–H153 and Mo79–H153 formed"}, {"state": "the leaving gas", "is": "a molecule of C₅H₁₀O", "lengths_Å": {"H154–C109": 1.12}, "bonded_neighbours_Å": {"C109": "H154 1.12, O110 1.20, C106 1.51", "O110": "C109 1.20", "H154": "C109 1.12"}, "bader_charges_e": {"C109": 1.06, "O110": -1.17, "H154": -0.01}, "homo_lumo_gap_eV": {"r²SCAN+rVV10": 4.43}}, {"state": "the settled product", "bonded_neighbours_Å": {"Mo77": "10 Mo at 2.61 to 3.15", "Mo78": "H153 2.04, 10 Mo at 2.65 to 3.17", "Mo82": "H153 2.02, 10 Mo at 2.66 to 3.19", "Mo83": "H153 1.94, 10 Mo at 2.62 to 3.21", "H153": "Mo83 1.94, Mo82 2.02, Mo78 2.04"}, "bader_charges_e": {"Mo77": -0.01, "Mo78": 0.07, "Mo82": 0.06, "Mo83": 0.13, "H153": -0.5}, "work_function_eV": 3.97, "dipole_e_Å": 0.74}, {"state": "the products together on the surface", "bonded_neighbours_Å": {"Mo77": "H153 2.04, C109 2.55, 10 Mo at 2.62 to 3.16", "Mo78": "O110 2.09, C109 2.39, 10 Mo at 2.62 to 3.18", "Mo82": "H154 2.06, C109 2.52, 10 Mo at 2.63 to 3.16", "Mo83": "O110 2.16, 10 Mo at 2.60 to 3.25", "C109": "H154 1.15, O110 1.43, C106 1.56, Mo78 2.39, Mo82 2.52, Mo77 2.55", "O110": "C109 1.43, Mo78 2.09, Mo83 2.16", "H153": "Mo76 1.91, Mo81 1.96, Mo77 2.04", "H154": "C109 1.15, Mo82 2.06"}, "bader_charges_e": {"Mo77": 0.28, "Mo78": 0.33, "Mo82": 0.08, "Mo83": 0.23, "C109": 0.08, "O110": -1.13, "H153": -0.46, "H154": -0.07}, "work_function_eV": 3.81, "dipole_e_Å": 0.88}], "vibrations_at_its_top": {"method": "r²SCAN+rVV10, harmonic, with imaginary wavenumbers written as negative", "moving_atoms": "C5H11O", "zero_point_energy_less_the_reactants_eV": 0.07, "wavenumbers_per_cm": [3120, 3111, 3090, 3081, 3075, 3058, 3014, 3010, 2983, 1812, 1501, 1489, 1484, 1473, 1464, 1461, 1407, 1376, 1375, 1353, 1240, 1225, 1220, 1040, 1033, 979, 966, 947, 946, 934, 839, 788, 686, 572, 544, 507, 448, 406, 368, 337, 314, 295, 265, 250, 216, 208, 174, 99, 81, 77, -776]}, "notes_on_the_results": {"doubts": ["At the path's start H153–H154 parted already. No saddle was located for that, and one may lie higher."]}}], "notes_on_the_results": {"doubts": ["The layer is crowded, in that its weakest molecule gains 0.5 eV less than a lone one in r²SCAN+rVV10. Any one molecule's loss can relieve that, so a fast loss may only thin the layer."]}, "run_times": ["r²SCAN+rVV10 relaxation, with the learned potential PET-MAD choosing the steps, 11 runs (138 to 154 atoms): 174 to 690 s each on 16 vCPUs (AMD EPYC, Intel Xeon).", "r²SCAN+rVV10 single point, with a search for lower electronic states, 17 runs (138 to 154 atoms): 1,129 to 4,804 s each on 16 vCPUs (AMD EPYC, Intel Xeon).", "r²SCAN+rVV10 relaxation of a molecule in the DFT code, with the learned potential PET-MAD choosing the steps, 3 runs (2 to 16 atoms): 13 to 58 s each on 8 vCPUs (AMD EPYC, Intel Xeon).", "r²SCAN+rVV10 single point of a molecule in the DFT code, with a search for lower electronic states, 3 runs (2 to 16 atoms): 18 to 61 s each on 8 vCPUs (AMD EPYC, Intel Xeon).", "search for the step's paths with the learned potential PET-MAD and D3(BJ) (154 atoms): 5,553 s on 32 vCPUs (AMD EPYC).", "r²SCAN+rVV10 search for saddles and their ends in the DFT code, with the learned potential PET-MAD choosing the steps, 7 runs (154 atoms): 2,444 to 16,183 s each on 16 vCPUs (AMD EPYC).", "anneals by molecular dynamics, and relaxations with a learned potential, and not DFT, 2 runs (138 atoms): 25 to 54 s each on one shared H100.", "rev-vdW-DF2 single point, with a search for lower electronic states, 5 runs (138 to 154 atoms): 657 to 2,212 s each on 16 vCPUs (AMD EPYC, Intel Xeon).", "optB88-vdW single point, with a search for lower electronic states, 5 runs (138 to 154 atoms): 655 to 1,556 s each on 16 vCPUs (AMD EPYC, Intel Xeon).", "RPBE single point, with a search for lower electronic states, 5 runs (138 to 154 atoms): 493 to 1,049 s each on 16 vCPUs (AMD EPYC, Intel Xeon).", "rev-vdW-DF2 single point of a molecule in the DFT code, with a search for lower electronic states, 3 runs (2 to 16 atoms): 10 to 77 s each on 8 vCPUs (AMD EPYC, Intel Xeon).", "optB88-vdW single point of a molecule in the DFT code, with a search for lower electronic states, 3 runs (2 to 16 atoms): 10 to 73 s each on 8 vCPUs (AMD EPYC, Intel Xeon).", "RPBE single point of a molecule in the DFT code, with a search for lower electronic states, 3 runs (2 to 16 atoms): 6 to 50 s each on 8 vCPUs (AMD EPYC, Intel Xeon).", "rev-vdW-DF2 single points on 4 structures in the DFT code, with a search for lower electronic states, 2 runs (154 atoms): 2,171 to 2,419 s each on 16 vCPUs (AMD EPYC).", "optB88-vdW single points on 4 structures in the DFT code, with a search for lower electronic states, 2 runs (154 atoms): 2,575 to 8,632 s each on 16 vCPUs (AMD EPYC, Intel Xeon).", "RPBE single points on 4 structures in the DFT code, with a search for lower electronic states, 2 runs (154 atoms): 1,993 to 8,550 s each on 16 vCPUs (AMD EPYC, Intel Xeon).", "r²SCAN+rVV10 force constants by finite differences in the DFT code, 10 runs (138 to 154 atoms): 862 to 18,502 s each on 16 vCPUs (AMD EPYC, Intel Xeon).", "r²SCAN+rVV10 force constants by finite differences in the DFT code, 2 runs (2 to 16 atoms): 25 to 555 s each on 8 vCPUs (AMD EPYC)."]}